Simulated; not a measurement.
{"formula": "Y2GaGe", "space_group": "P2_1/m", "property": "magnetic ground state among collinear orders", "method": {"name": "r²SCAN", "program": "dft", "known_error": "On metals with no moment on V to Ni or in an f shell in our tests, it told rightly whether a magnet has a net moment or is an antiferromagnet in 4 of 7, gave moments to 7 of 18 that have no magnetic order, and made weak magnets' moments several times too large. Its competing phases and elements may have used any of our builds. Put on one zero, their energies agreed within 0.13 meV per atom in nine of ten, but about one magnetic run in fifty ended in another state."}, "notes": ["The moments are spins alone, and a site's is that within a sphere whose radius is about 0.4 of its atom's shortest bond.", "A label such as Y1 counts that element's sites, in the structure's order."], "caution": "Some of these results are doubtful; see the notes after them.", "values": {"magnetic_order": "antiferromagnetic", "kind_of_order_is_decided_in_this_method": true, "net_moment_μB_per_formula_unit": 0.0, "site_moments_μB": {"Y1": [0.1, -0.1], "Y2": [0.1, -0.1], "Ga": [0.02, -0.02], "Ge": [0.02, -0.02]}, "list_of_orders": [{"order": "the ground state's order (spins opposed in all of the Y1–Y1 pairs at 3.60 Å and all of the Y2–Y2 pairs at 3.61 Å)", "energy_meV_per_magnetic_atom": -3.5}, {"order": "parallel spins", "energy_meV_per_magnetic_atom": 0}, {"order": "spins opposed in all of the Y1–Y1 pairs at 3.60 Å and none of the Y2–Y2 pairs at 3.61 Å", "energy_meV_per_magnetic_atom": 0.9}]}, "structure": {"cell": {"a": 5.813, "b": 3.983, "c": 8.434, "beta": 107.99}, "sites": [["Y", "2e", 0.2079, 0.25, 0.428], ["Y", "2e", 0.7125, 0.25, 0.9314], ["Ga", "2e", 0.6323, 0.25, 0.2888], ["Ge", "2e", 0.136, 0.25, 0.7892]], "relaxed_in": "r²SCAN", "starting_structure": "a calculated one from the Open Quantum Materials Database"}, "ground_state": {"method": "r²SCAN", "program": "dft", "energy_above_hull_meV_per_atom": 0}, "notes_on_the_results": {"notes": ["By their coarse meshes of k-points, the list's energies can be several meV off.", "Spins are opposed in all of the Y1–Y1 pairs at 3.62 Å and in all of the Y2–Y2 pairs at 3.63 Å. Each spin is spread over several atoms or lies between them. The spin density's absolute value adds up to 0.62 μB per formula unit, and the moments within atomic spheres, without their signs, to 0.23. The state that counts as parallel spins has a net moment of 0.45 μB per formula unit. DFT often gives a metal weak moments that the real one lacks, so this one's may not be real.", "This is the lowest state found from 17 collinear starts. The list's distances and energies, per Y, are from rougher runs with fewer k-points, on the structure relaxed from parallel spins. With the two compared states relaxed and with the full k-points, this state lies 7.3 meV per Y below parallel spins. The list leaves out the starts that lost their opposed spins, or that were compared only on other k-points, and some higher states. On the structure relaxed from parallel spins, this order lies 6.7 meV per Y below them with the full k-points, and 6.7 below them with a finer mesh."]}}